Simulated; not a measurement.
{"formula": "Gd6CrSi2S14", "space_group": "P1", "property": "electric field gradients and quadrupole couplings", "method": {"name": "r²SCAN", "program": "dft", "known_error": "In our tests on 74 crystals, none a known magnet or with a U, 83 quadrupole couplings lay typically 10% from the measured ones, but small ones can be far off, and in four salts with nearly degenerate d orbitals Fe's Mössbauer splittings were mostly 1.6 to 3 times too large."}, "notes": ["The gradients are for atoms at rest. Vzz is the tensor's principal value of largest size. A coupling is the size of eQVzz/h, for the isotope's tabulated quadrupole moment Q (Stone, IAEA, INDC(NDS)-0833, 2021). A site's number counts its element's sites in the structure's order.", "Spin–orbit coupling is left out, which can move the gradients at and beside Gd. In our tests it moved some heavy elements' by next to nothing, and Bi's in Bi₂Se₃ by over half.", "The gradients are those of the magnetic state, whose order, uneven filling of the orbitals or slight distortion can give a site a gradient or an asymmetry that the structure's symmetry forbids. Where it makes a site's atoms differ, the largest is given. An NQR line leaves out the hyperfine field of that order, which would split it.", "The remaining notes are on the crystal's structure and ground state.", "r²SCAN can choose the wrong magnetic order, or give one to a crystal that really has none."], "caution": "Some of these results are doubtful; see the notes after them.", "values": {"sites": {"Gd1": {"Vzz_1e21_V_per_m2": 12.6, "asymmetry": 0.98, "isotope": "155Gd", "quadrupole_coupling_size_MHz": 386, "highest_NQR_line_MHz": 222}, "Gd2": {"Vzz_1e21_V_per_m2": -12.9, "asymmetry": 0.67, "isotope": "155Gd", "quadrupole_coupling_size_MHz": 397, "highest_NQR_line_MHz": 213}, "Gd3": {"Vzz_1e21_V_per_m2": -11.1, "asymmetry": 0.86, "isotope": "155Gd", "quadrupole_coupling_size_MHz": 341, "highest_NQR_line_MHz": 190}, "Gd4": {"Vzz_1e21_V_per_m2": 10.4, "asymmetry": 0.76, "isotope": "155Gd", "quadrupole_coupling_size_MHz": 320, "highest_NQR_line_MHz": 174}, "Gd5": {"Vzz_1e21_V_per_m2": -10.4, "asymmetry": 0.81, "isotope": "155Gd", "quadrupole_coupling_size_MHz": 319, "highest_NQR_line_MHz": 176}, "Gd6": {"Vzz_1e21_V_per_m2": -10.4, "asymmetry": 0.8, "isotope": "155Gd", "quadrupole_coupling_size_MHz": 321, "highest_NQR_line_MHz": 176}, "Cr": {"Vzz_1e21_V_per_m2": -6.02, "asymmetry": 0.09, "isotope": "53Cr", "quadrupole_coupling_size_MHz": 21.8, "highest_NQR_line_MHz": 10.9}, "Si1": {"Vzz_1e21_V_per_m2": -0.89, "asymmetry": 0.14}, "Si2": {"Vzz_1e21_V_per_m2": -1.06, "asymmetry": 0.22}, "S1": {"Vzz_1e21_V_per_m2": 9.25, "asymmetry": 0.04, "Vzz_axis": "along a (towards a neighbouring Si)", "isotope": "33S", "quadrupole_coupling_size_MHz": 15.5, "highest_NQR_line_MHz": 7.76}, "S2": {"Vzz_1e21_V_per_m2": 9.7, "asymmetry": 0.14, "Vzz_axis": "towards a neighbouring Si", "isotope": "33S", "quadrupole_coupling_size_MHz": 16.3, "highest_NQR_line_MHz": 8.16}, "S3": {"Vzz_1e21_V_per_m2": 9.85, "asymmetry": 0.15, "Vzz_axis": "towards a neighbouring Si", "isotope": "33S", "quadrupole_coupling_size_MHz": 16.5, "highest_NQR_line_MHz": 8.29}, "S4": {"Vzz_1e21_V_per_m2": 9.66, "asymmetry": 0.13, "Vzz_axis": "towards a neighbouring Si", "isotope": "33S", "quadrupole_coupling_size_MHz": 16.2, "highest_NQR_line_MHz": 8.12}, "S5": {"Vzz_1e21_V_per_m2": 3.03, "asymmetry": 0.95, "Vzz_axis": "at 13° to its shortest bond (to Cr)", "isotope": "33S", "quadrupole_coupling_size_MHz": 5.09, "highest_NQR_line_MHz": 2.9}, "S6": {"Vzz_1e21_V_per_m2": 2.96, "asymmetry": 0.29, "Vzz_axis": "at 13° to its shortest bond (to Cr)", "isotope": "33S", "quadrupole_coupling_size_MHz": 4.97, "highest_NQR_line_MHz": 2.52}, "S7": {"Vzz_1e21_V_per_m2": 2.65, "asymmetry": 0.62, "Vzz_axis": "at 37° to its shortest bond (to Cr)", "isotope": "33S", "quadrupole_coupling_size_MHz": 4.45, "highest_NQR_line_MHz": 2.36}, "S8": {"Vzz_1e21_V_per_m2": 8.97, "asymmetry": 0.07, "Vzz_axis": "along a (towards a neighbouring Si)", "isotope": "33S", "quadrupole_coupling_size_MHz": 15.1, "highest_NQR_line_MHz": 7.53}, "S9": {"Vzz_1e21_V_per_m2": 9.69, "asymmetry": 0.21, "Vzz_axis": "towards a neighbouring Si", "isotope": "33S", "quadrupole_coupling_size_MHz": 16.3, "highest_NQR_line_MHz": 8.19}, "S10": {"Vzz_1e21_V_per_m2": 9.67, "asymmetry": 0.18, "Vzz_axis": "towards a neighbouring Si", "isotope": "33S", "quadrupole_coupling_size_MHz": 16.2, "highest_NQR_line_MHz": 8.15}, "S11": {"Vzz_1e21_V_per_m2": 9.88, "asymmetry": 0.17, "Vzz_axis": "towards a neighbouring Si", "isotope": "33S", "quadrupole_coupling_size_MHz": 16.6, "highest_NQR_line_MHz": 8.33}, "S12": {"Vzz_1e21_V_per_m2": 2.96, "asymmetry": 0.58, "Vzz_axis": "at 34° to its shortest bond (to Cr)", "isotope": "33S", "quadrupole_coupling_size_MHz": 4.96, "highest_NQR_line_MHz": 2.62}, "S13": {"Vzz_1e21_V_per_m2": 3.52, "asymmetry": 0.76, "Vzz_axis": "at 21° to its shortest bond (to Cr)", "isotope": "33S", "quadrupole_coupling_size_MHz": 5.9, "highest_NQR_line_MHz": 3.22}, "S14": {"Vzz_1e21_V_per_m2": 3.46, "asymmetry": 0.34, "Vzz_axis": "at 19° to its shortest bond (to Cr)", "isotope": "33S", "quadrupole_coupling_size_MHz": 5.8, "highest_NQR_line_MHz": 2.95}}}, "structure": {"cell": {"a": 5.679, "b": 9.876, "c": 9.969, "alpha": 119.41, "beta": 90.36, "gamma": 90.02}, "sites": [["Gd", "1a", 0, 0, 0], ["Gd", "1a", 0.0018, 0.5193, 0.1018], ["Gd", "1a", 0.0045, 0.41, 0.5095], ["Gd", "1a", 0.5039, 0.2888, 0.7445], ["Gd", "1a", 0.5055, 0.8745, 0.2325], ["Gd", "1a", 0.5072, 0.7675, 0.6424], ["Cr", "1a", 0.23, 0.6428, 0.8695], ["Si", "1a", 0.0946, 0.9754, 0.5389], ["Si", "1a", 0.5874, 0.3118, 0.2038], ["S", "1a", 0.2189, 0.3091, 0.2021], ["S", "1a", 0.2398, 0.1219, 0.4591], ["S", "1a", 0.2399, 0.7502, 0.3965], ["S", "1a", 0.2409, 0.0559, 0.7627], ["S", "1a", 0.4628, 0.8838, 0.9602], ["S", "1a", 0.4636, 0.5569, 0.0249], ["S", "1a", 0.4798, 0.4786, 0.6141], ["S", "1a", 0.7258, 0.978, 0.5417], ["S", "1a", 0.7321, 0.2314, 0.98], ["S", "1a", 0.7346, 0.1636, 0.2811], ["S", "1a", 0.735, 0.5372, 0.3465], ["S", "1a", 0.98, 0.8091, 0.1286], ["S", "1a", 0.9964, 0.7269, 0.7141], ["S", "1a", 0.9986, 0.4016, 0.786]], "relaxed_in": "r²SCAN", "starting_structure": "a guess, made by putting other elements into another crystal's structure, and relaxing or resizing it with learned potentials"}, "ground_state": {"method": "r²SCAN", "program": "dft", "energy_above_hull_meV_per_atom": 0, "magnetic_order": "antiferromagnetic"}, "notes_on_the_results": {"notes": ["By Löwdin's projections, S11's p orbital along the axis of Vzz holds 1.37 electrons, and the two across it 1.65 each on average; S2's p orbital along the axis of Vzz holds 1.37 electrons, and the two across it 1.65 each on average; S3's p orbital along the axis of Vzz holds 1.37 electrons, and the two across it 1.65 each on average. These counts move charge from anions to cations, so they compare only between sites with like neighbours, and to about 0.03 electron. In our tests such counts followed large changes of a gradient, but not always those of about 10%.", "The gradient at Gd1, Gd2, Gd3, Gd4, Gd5 and Gd6 is less sure than the known error says: in our tests on three metals, Gd's was 0.4 to 1.6 times the measured one.", "Where the asymmetry is near 1, Vzz's sign and axis say little.", "The remaining notes are on the crystal's structure and ground state.", "The crystal's relaxation began in space group P3 with 23 atoms in the primitive cell, and didn't keep that symmetry.", "Without a U, the gap in r²SCAN of a compound with moments on an open d shell can be several times too narrow."]}, "run_times": {"this_property": ["r²SCAN single point with electric field gradients (46 atoms, 64 k-points, spin-polarised): 27 min on 16 vCPUs (Intel Xeon).", "r²SCAN single point (46 atoms, 64 k-points, spin-polarised): 37 min on 16 vCPUs (Intel Xeon).", "Together these used 17 vCPU-hours."]}}